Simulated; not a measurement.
{"formula": "Y2ZnSe", "space_group": "Cmcm", "property": "plasma frequency and Fermi velocity", "method": {"name": "r²SCAN", "program": "The DFT code and BoltzTraP2 26.3.1", "known_error": "In our tests on 28 metals, its plasma frequencies missed the measured ones by 13% in the median and were mostly too high, most of all in the magnets Fe and FeSn, at 1.7 and 2.6 times the measured."}, "notes": ["BoltzTraP2 interpolated the bands from 495 irreducible k-points. The sums over the Fermi surface are at 300 K, without spin–orbit coupling. The plasma frequency is Drude's, unscreened. All electrons are taken to have one mean free path λ, which isn't calculated. Correlations that make electrons heavier are left out."], "values": {"plasma_frequency_eV": 3.16, "rms_fermi_velocity_1e5_m_per_s": 3.7, "resistivity_times_mean_free_path_1e-16_ohm_m2": 20.2, "lowest_plasma_frequency_eV": 2.59, "highest_plasma_frequency_eV": 3.48, "resistivity_times_mean_free_path_along_best_axis_1e-16_ohm_m2": 18.0, "resistivity_times_mean_free_path_along_worst_axis_1e-16_ohm_m2": 25.9}, "structure": {"cell": {"a": 4.056, "b": 22.697, "c": 4.143}, "sites": [["Y", "4c", 0, 0.0678, 0.25], ["Y", "4c", 0, 0.321, 0.25], ["Zn", "4c", 0, 0.4617, 0.25], ["Se", "4c", 0, 0.1936, 0.25]], "relaxed_in": "r²SCAN", "starting_structure": "a calculated one from the Alexandria database"}, "ground_state": {"method": "r²SCAN", "program": "dft", "energy_above_hull_meV_per_atom": 0, "magnetic_order": "none"}, "notes_on_the_results": {"notes": ["The plasma frequency is 3.48 eV along c, 3.33 along a and 2.59 along b, with a root mean square of 3.16. On their own k-mesh, these sums have 0.66 states per eV and atom at the Fermi level.", "The resistivity times λ is 18.0 × 10⁻¹⁶ Ω m² along c, 18.2 along a and 25.9 along b, with a harmonic mean of 20.2."]}, "run_times": {"this_property": ["r²SCAN single point with band energies (8 atoms, 240 k-points, bands at 96 k-points): 24 s on 4 vCPUs (AMD EPYC).", "r²SCAN single point with band energies, 4 runs (8 atoms, 240 k-points): from 8 s (bands at 238 k-points) to 18 s (bands at 495 k-points) on 16 vCPUs (AMD EPYC), summing to 57 s.", "BoltzTraP2, band interpolation and Boltzmann transport, 3 runs (8 atoms): from 3 s (6 bands, 96 irreducible k-points) to 4 s (7 bands, 495 irreducible k-points) on 4 vCPUs (Intel Xeon), summing to 10 s.", "Together these used 17 vCPU-minutes."]}}